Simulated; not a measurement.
{"material": "amorphous La₄₀Ta₃₆Nb₂₄ oxide", "family": "optical oxide films and glasses", "design": {"base": "Ta", "second": "Nb", "second_percent": 24, "third": "La", "third_percent": 40, "fourth": null, "fourth_percent": 0}, "nominal_atomic_percent": {"La": 12.9, "Nb": 7.74, "O": 67.74, "Ta": 11.61}, "method": "One cell of this glass, which learned potentials quenched from the melt and DFT then relaxed. One cell's values scatter about the glass's. Springs kept the hot anions from pairing. So fast a quench leaves more disorder than a real glass has, and the composition may really crystallise or unmix. VASP then calculated the cells in r²SCAN+rVV10 at one k-point, without spin. A cell counts as relaxed if no force is over 0.15 eV/Å. A learned potential proposes how the ions follow a strain or a field, and directions in which it slides are pinned. That can leave one cell's modulus a fifth too high. The moduli are Voigt's averages, an upper bound. Neighbours are counted within 1.32 times the cation's usual distance to its three nearest anions, and their means are over the cations. The mean bond length averages each kind of bond's median. The formation energy is from the elements' crystals and molecules, whose runs had their own cutoff and k-meshes, with no correction. The electrons' responses are plain r²SCAN's. The spectrum is of independent electrons on a finer mesh, with the empty bands raised by HSE06's shift. Tauc's line is fitted where α is 30,000 to 200,000 per cm, and no gap is given where it ends well below the cells' lowest transitions. The index is at 633 nm, from ε∞ in a finite field, with that spectrum's dispersion.", "check_against_measurements": {"summary": "Against measurements on dense films and bulk glasses of oxides and oxynitrides, this method's mean error, and its root-mean-square error in a change, were: density 1% low and 5% (45 cases); Young's modulus 18% low and 21% (29 cases); index 1% high and 3% (34 cases); dielectric constant κ 3% low and 37% (76 cases); Tauc gap 13% low and 23% (31 cases, and 1 with no value). Over amorphous materials of all sorts, they were 1% high and 2% for 50 bond lengths, and 1% high and 13% for 53 coordination numbers. No formation energy or thermal conductivity was compared.", "properties": {"density": {"bar": "met", "least_change_taken_as_resolved": "12%"}, "Young's modulus": {"bar": "missed, with an error in a change of 21% (23% among films), against a bar of 11% and 64% for predicting no change", "least_change_taken_as_resolved": "26%"}, "refractive index": {"bar": "missed, with an error in a change of 4.1% among films, against a bar of 3.5% and 19% for predicting no change", "least_change_taken_as_resolved": "7%"}, "dielectric constant κ": {"bar": "missed, with an error in a change of 37% (45% among films), against a bar of 15% and 90% for predicting no change", "least_change_taken_as_resolved": "57%"}, "Tauc gap": {"bar": "missed, with an error in a change of 23%, against a bar of 9% and 39% for predicting no change", "least_change_taken_as_resolved": "26%"}, "mean bond length": {"bar": "missed, with an error in a change of 2.7% among films, against a bar of 2% and 22% for predicting no change", "least_change_taken_as_resolved": "4%"}, "mean coordination number": {"bar": "missed, with an error in a change of 13% (15% among films), against a bar of 10% and 69% for predicting no change", "least_change_taken_as_resolved": "17%"}}}, "known_limit": "In the comparison with measurements, five of nine films with much La or Zr had a calculated κ of 1.6 to 1.8 times the measured one, though two of LaLuO₃ had a third too little. So a rise in κ that comes from adding either may not be real.", "atoms_in_the_cell": {"La": 13, "Nb": 8, "O": 67, "Ta": 11}, "density_g_per_cm3": 6.449, "youngs_modulus_gpa": 73.849, "mean_coordination": 6.469, "mean_bond_length_angstrom": 2.229, "formation_energy_ev_per_atom": -3.327, "static_dielectric_constant": 20.884, "refractive_index": 2.08, "tauc_gap_ev": 4.79, "bulk_modulus_gpa": 71.857, "shear_modulus_gpa": 27.79, "electronic_dielectric_constant": 4.166, "hse06_gap_between_levels_at_gamma_ev": 4.689, "failures": [], "structure_from_the_learned_potential": {"cubic_cell_side_angstrom": 11.36, "positions_angstrom": {"La": [[8.827, 4.423, 5.969], [2.864, 5.888, 9.34], [1.027, 9.119, 8.913], [0.037, 11.231, 5.747], [9.248, 4.232, 0.43], [6.513, 11.333, 11.198], [8.856, 8.266, 6.159], [3.046, 4.72, 4.534], [2.692, 8.554, 3.581], [6.669, 7.43, 9.556], [2.653, 1.546, 10.427], [9.854, 8.054, 1.222], [5.706, 2.44, 7.867]], "Nb": [[9.155, 1.61, 3.271], [4.382, 6.417, 1.302], [1.641, 3.095, 7.103], [3.941, 0.675, 2.512], [6.579, 4.347, 2.55], [8.605, 10.952, 8.34], [5.382, 3.872, 10.836], [10.101, 2.723, 8.595]], "O": [[4.823, 6.773, 8.305], [10.847, 3.462, 7.029], [8.232, 5.075, 2.498], [9.537, 2.835, 4.534], [0.956, 10.15, 3.796], [7.529, 9.228, 1.189], [2.485, 7.569, 7.424], [4.564, 2.142, 3.637], [1.217, 4.519, 3.032], [4.779, 4.38, 1.52], [8.434, 3.046, 7.957], [1.607, 6.906, 4.866], [3.532, 3.78, 10.266], [5.119, 0.492, 5.872], [5.755, 4.892, 4.256], [6.256, 7.909, 6.257], [7.167, 2.597, 3.124], [7.856, 0.333, 4.244], [5.307, 9.42, 10.586], [6.18, 4.358, 9.261], [4.605, 9.557, 7.997], [10.625, 10.292, 1.262], [10.241, 4.545, 9.59], [2.067, 9.894, 1.337], [2.546, 5.852, 0.407], [11.302, 8.648, 6.699], [3.126, 6.262, 2.79], [4.077, 8.294, 1.387], [9.131, 10.629, 6.533], [3.542, 10.793, 3.649], [10.722, 0.619, 3.462], [8.081, 9.176, 8.475], [10.361, 6.235, 5.921], [4.176, 0.06, 0.636], [8.758, 6.636, 8.107], [5.961, 6.532, 2.415], [2.702, 8.093, 10.266], [3.909, 0.94, 8.332], [5.079, 6.117, 10.913], [6.751, 2.629, 5.732], [7.036, 0.492, 8.595], [7.849, 6.447, 4.911], [5.422, 2.001, 10.52], [8.379, 0.31, 1.612], [10.279, 0.806, 8.251], [3.662, 9.378, 5.7], [2.444, 10.622, 10.082], [4.28, 6.787, 5.204], [1.38, 1.865, 5.792], [9.002, 10.939, 10.359], [8.613, 6.5, 10.835], [9.843, 2.315, 1.649], [0.394, 0.865, 0.258], [5.927, 0.082, 2.67], [6.979, 3.757, 0.628], [10.596, 8.155, 10.251], [0.656, 7.572, 2.336], [9.492, 2.15, 10.484], [1.139, 2.56, 8.846], [2.115, 1.196, 2.138], [0.434, 6.573, 8.548], [1.59, 4.99, 6.609], [11.009, 5.766, 0.713], [6.245, 8.745, 3.733], [8.96, 9.166, 3.575], [1.907, 10.77, 7.182], [3.505, 3.354, 6.952]], "Ta": [[4.342, 7.938, 6.844], [6.133, 6.925, 4.456], [6.18, 1.382, 4.505], [3.774, 10.921, 7.025], [10.023, 6.473, 9.449], [9.878, 0.686, 0.313], [3.511, 9.506, 11.216], [7.453, 9.978, 2.874], [0.821, 11.043, 2.137], [1.204, 5.877, 1.785], [0.692, 6.824, 6.446]]}}, "structure_relaxed_by_dft": {"cubic_cell_side_angstrom": 11.305, "positions_angstrom": {"La": [[8.82, 4.392, 5.997], [2.854, 5.868, 9.249], [1.005, 9.096, 8.879], [0.015, 11.16, 5.711], [9.171, 4.173, 0.367], [6.48, 11.27, 11.088], [8.812, 8.209, 6.112], [3.041, 4.683, 4.537], [2.675, 8.526, 3.559], [6.672, 7.363, 9.497], [2.613, 1.55, 10.473], [9.773, 7.979, 1.248], [5.661, 2.42, 7.827]], "Nb": [[9.127, 1.635, 3.263], [4.325, 6.402, 1.271], [1.715, 3.036, 7.115], [3.936, 0.722, 2.515], [6.528, 4.34, 2.51], [8.551, 10.889, 8.285], [5.354, 3.85, 10.777], [10.146, 2.623, 8.557]], "O": [[4.798, 6.794, 8.269], [10.889, 3.293, 6.941], [8.151, 5.126, 2.371], [9.537, 2.888, 4.478], [0.915, 10.075, 3.781], [7.516, 9.167, 1.199], [2.472, 7.551, 7.355], [4.558, 2.202, 3.626], [1.222, 4.441, 3.008], [4.75, 4.364, 1.489], [8.468, 2.93, 7.913], [1.607, 6.846, 4.828], [3.504, 3.787, 10.223], [5.08, 0.567, 5.858], [5.673, 4.859, 4.218], [6.228, 7.92, 6.231], [7.168, 2.616, 3.137], [7.848, 0.365, 4.251], [5.306, 9.348, 10.512], [6.198, 4.334, 9.216], [4.528, 9.614, 7.95], [10.56, 10.231, 1.283], [10.219, 4.489, 9.496], [2.056, 9.83, 1.323], [2.531, 5.85, 0.388], [11.224, 8.601, 6.664], [3.089, 6.231, 2.77], [4.082, 8.278, 1.396], [9.054, 10.594, 6.477], [3.408, 10.849, 3.669], [10.735, 0.68, 3.409], [8.069, 9.111, 8.435], [10.314, 6.193, 5.874], [4.197, 0.028, 0.655], [8.74, 6.574, 8.069], [5.908, 6.503, 2.41], [2.691, 8.053, 10.219], [3.723, 1.048, 8.227], [5.079, 6.073, 10.854], [6.758, 2.673, 5.738], [6.951, 0.451, 8.571], [7.775, 6.358, 4.932], [5.33, 1.976, 10.427], [8.312, 0.302, 1.639], [10.297, 0.687, 8.245], [3.628, 9.384, 5.642], [2.443, 10.596, 10.033], [4.249, 6.792, 5.184], [1.603, 1.784, 5.801], [8.912, 10.866, 10.324], [8.557, 6.44, 10.781], [9.771, 2.3, 1.604], [0.384, 0.826, 0.262], [5.877, 0.082, 2.758], [6.925, 3.582, 0.64], [10.546, 8.11, 10.232], [0.606, 7.508, 2.345], [9.464, 2.103, 10.406], [1.123, 2.55, 8.866], [2.136, 1.227, 2.013], [0.454, 6.553, 8.52], [1.552, 4.936, 6.603], [10.966, 5.695, 0.66], [6.187, 8.713, 3.715], [8.908, 9.114, 3.609], [1.813, 10.679, 7.15], [3.556, 3.501, 6.966]], "Ta": [[4.334, 7.977, 6.816], [6.073, 6.885, 4.433], [6.175, 1.427, 4.498], [3.674, 10.946, 6.946], [10.0, 6.421, 9.422], [9.805, 0.645, 0.335], [3.508, 9.469, 11.162], [7.414, 9.942, 2.878], [0.825, 11.01, 2.121], [1.191, 5.824, 1.785], [0.706, 6.777, 6.418]]}}, "run_times": ["melt and quench on the learned potential PET-MAD-S 1.6 (with VASP's single points, to correct its pressure), 6 runs (99 to 100 atoms): 4,170 to 5,078 s each on 4 vCPUs (Intel Xeon).", "r²SCAN+rVV10 relaxation in VASP, 6 runs (99 to 100 atoms): 1,558 to 4,503 s each on 16 vCPUs (AMD EPYC).", "r²SCAN response to a field in VASP, 4 runs (99 to 100 atoms): 3,060 to 4,187 s each on 16 vCPUs (AMD EPYC, Intel Xeon).", "r²SCAN+rVV10 force constants in VASP, 4 runs (99 to 100 atoms): 716 to 1,283 s each on 16 vCPUs (AMD EPYC, Intel Xeon).", "r²SCAN+rVV10 elastic constants in VASP, 6 runs (99 to 100 atoms): 1,280 to 1,874 s each on 16 vCPUs (AMD EPYC, Intel Xeon).", "HSE06 levels in VASP, 4 runs (99 to 100 atoms): 424 to 505 s each on 16 vCPUs (AMD EPYC).", "r²SCAN optical spectrum in VASP, 4 runs (99 to 100 atoms): 866 to 1,500 s each on 16 vCPUs (AMD EPYC, Intel Xeon)."]}